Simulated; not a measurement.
{"formula": "LaCu6Al6", "space_group": "Immm", "property": "Bader charges", "method": {"name": "r²SCAN, with Bader's analysis of the density", "program": "our DFT code", "known_error": "In our tests on over 100 crystals, our DFT code's and VASP's mean charges of an element differed by 0.01 e in the median, and by about 0.3 e at most, in perchlorates, where our DFT code's match a calculation with all the electrons."}, "notes": ["Sites are numbered by element in the order of the structure's list, and are given only where an element's atoms differ by 0.05 e or more.", "A Bader charge is not an oxidation state: in a salt it's usually smaller, and in an alloy it also counts how the atoms share the space.", "Our own script averages the atoms' charges, and gives any maximum of the density on a bond between two like atoms of a non-metal or metalloid to those atoms.", "Electrons between the atoms, as in an electride, count as an atom's unless the density has a maximum there."], "structure": {"cell": {"a": 5.016, "b": 8.69, "c": 8.842}, "sites": [["La", "2a", 0, 0, 0], ["Cu", "4h", 0, 0.2647, 0.5], ["Cu", "8k", 0.25, 0.25, 0.25], ["Al", "4g", 0, 0.3486, 0], ["Al", "4i", 0, 0, 0.3521], ["Al", "4j", 0.5, 0, 0.2124]], "relaxed_in": "r²SCAN", "starting_structure": "a calculated one from the Alexandria database"}, "values": {"mean_charges_e": {"La": 1.22, "Cu": -0.9, "Al": 0.7}, "charges_of_unlike_sites_e": {"Cu1": -0.73, "Cu2": -0.99, "Al1": 0.57, "Al2": 0.75, "Al3": 0.77}, "mean_basin_volumes_Å3": {"La": 20.6, "Cu": 16.2, "Al": 12.5}}, "ground_state": {"method": "r²SCAN", "program": "our DFT code", "energy_above_hull_meV_per_atom": 35, "magnetic_order": "none"}, "run_times": {"this_property": ["Our DFT code, r²SCAN single point with Bader charges (13 atoms, 500 k-points): 14 s on 16 vCPUs (AMD EPYC)."]}}